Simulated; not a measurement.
{"formula": "Ni5(PO4)4", "space_group": "P-1", "property": "refractive index and optical absorption", "method": {"name": "r²SCAN+U by independent particles, moved to HSE06's gap, without excitons, local fields, phonons or spin–orbit coupling", "program": "dft", "known_error": "We have no test on magnets, and in our tests on 54 other crystals with direct gaps over 1.2 eV, it missed the refractive index measured below the gap by 3% on average."}, "notes": ["HSE06 can hold up moments and open a false gap in a compound that is really a metal, as many with one d electron or a mixed valence are.", "The onsets share the error of HSE06's gap. In our tests on 44 magnetic insulators of 3d metals, HSE06 missed the measured gap, mostly an edge of absorption, by 0.7 eV on average, and was usually too wide.", "The remaining notes are on the crystal's structure and ground state.", "In our tests on oxides of divalent Mn or Ni, the gap in r²SCAN with a U was mostly too narrow, by up to 1.8 eV.", "r²SCAN+U can choose the wrong magnetic order, or give one to a crystal that really has none."], "caution": "Some of these results are doubtful; see the notes after them.", "values": {"refractive_index_at_long_wavelengths": 2.34, "electronic_permittivity": 5.48, "refractive_index_at_589_nm": 1.67, "refractive_index_at_589_nm_by_polarisation": {"at 32° from c": 1.39, "at 44° from b": 1.71, "at 43° from a": 1.89}, "birefringence_at_long_wavelengths": 0.763, "birefringence_at_589_nm": 0.5, "abbe_number": null, "onset_of_direct_absorption_at_1_per_μm_eV": 1.29, "onset_above_band_gap_eV": 0.01, "onset_of_direct_absorption_at_10_per_μm_eV": 1.34, "direct_absorption_at_589_nm_per_μm": 13, "efficiency_of_an_ideal_solar_cell_0.5_μm_thick_by_direct_absorption_percent": 32.7}, "structure": {"cell": {"a": 4.949, "b": 7.874, "c": 8.023, "alpha": 110.94, "beta": 91.7, "gamma": 100.18}, "sites": [["Ni", "1a", 0, 0, 0], ["Ni", "2i", 0.1018, 0.2401, 0.7641], ["Ni", "2i", 0.3506, 0.5883, 0.3191], ["P", "2i", 0.1512, 0.2073, 0.4283], ["P", "2i", 0.3765, 0.7009, 0.9712], ["O", "2i", 0.0825, 0.0268, 0.2666], ["O", "2i", 0.088, 0.7552, 0.4477], ["O", "2i", 0.2177, 0.6704, 0.1267], ["O", "2i", 0.253, 0.8285, 0.9044], ["O", "2i", 0.2646, 0.37, 0.3798], ["O", "2i", 0.3107, 0.2192, 0.9625], ["O", "2i", 0.353, 0.1836, 0.5722], ["O", "2i", 0.3486, 0.5064, 0.8234]], "relaxed_in": "r²SCAN+U (U = 2.4 eV on Ni)", "starting_structure": "a calculated one from the Materials Project"}, "ground_state": {"method": "r²SCAN+U", "program": "dft", "energy_above_hull_meV_per_atom": 76, "magnetic_order": "antiferromagnetic"}, "notes_on_the_results": {"notes": ["Every transition is moved up by 0.89 eV, which makes the least direct gap 1.29 eV, as in HSE06. That is also its band gap, to within 0.02 eV.", "The transition across r²SCAN+U's least direct gap is weak: its Kane energy 2|p|²/m is 0.06 eV, as a mean over polarisations. No transition at that point up to 3.0 eV higher has a mean Kane energy of 1 eV. But absorption is strong just above that gap, so the transition across the least direct gap doesn't describe the edge.", "The polarisations' onsets lie close together: their spread, from where one reaches 1 per μm to where all do, is 0.05 eV.", "Up to 8 eV, the mean ε₂, smoothed by 0.1 eV, has peaks of 9.9 at 1.4 eV and 1.8 at 5.6 eV.", "Light of 589 nm lies above the direct gap, so the index there is the real part of a complex one, which we haven't tested and which can change fast with the wavelength. The mean index doesn't rise from 656 nm to 486, where it is 1.53 and 1.52, so it has no Abbe number.", "Sunlight (AM1.5G) offers 36.4 mA/cm² above the band gap of 1.28 eV, of which a film 500 nm thick on a mirror, with no reflection at its front, absorbs 36.2. With only the radiative loss of a perfect absorber with that gap, a film's efficiency would be 32.7%. That is as uncertain as the absorption near the edge.", "The shift exceeds the gap that it corrects, so the strength of the absorption near the edge is uncertain. Where that absorption is strong, the index is uncertain too, even at long wavelengths. In a magnet one shift for all transitions is crude, and those within an ion's own shell, which colour many such crystals, are missing."]}, "run_times": {"this_property": ["HSE06 single point with band energies (50 atoms, 18 k-points, bands at 7 k-points, spin-polarised): 1.9 min on 32 vCPUs (AMD EPYC).", "r²SCAN+U single point with independent-particle optics (50 atoms, 72 k-points, 387 bands, k·p interpolation between the k-points, spin-polarised): 5.5 min on 16 vCPUs (AMD EPYC).", "r²SCAN+U single point with independent-particle optics (50 atoms, 72 k-points, 1 k-point for the optics, 106 empty bands, spin-polarised): 7.0 min on 16 vCPUs (AMD EPYC).", "Together these used 4.4 vCPU-hours."]}}